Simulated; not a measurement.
{"formula": "C13H11N3OS", "space_group": "P-1", "property": "band gap", "method": {"name": "HSE06, without phonons or spin–orbit coupling, but for the values that name the coupling", "program": "dft", "known_error": ""}, "notes": ["HSE06's band edges were sought on its k-mesh, at points where the ground state's bands lie at or near their edges, and where its own levels pointed to a narrower gap. So a place that symmetry doesn't fix is usually taken from those bands, and is only rough.", "Coordinates of k are in the reciprocal axes of the conventional cell."], "structure": {"cell": {"a": 8.519, "b": 8.656, "c": 9.075, "alpha": 91.08, "beta": 89.35, "gamma": 117}, "sites": [["C", "2i", 0.0029, 0.3143, 0.268], ["C", "2i", 0.0384, 0.4292, 0.8345], ["C", "2i", 0.0839, 0.6036, 0.7939], ["C", "2i", 0.1087, 0.857, 0.1361], ["C", "2i", 0.1197, 0.8643, 0.7275], ["C", "2i", 0.2723, 0.8792, 0.7864], ["C", "2i", 0.2731, 0.7192, 0.2593], ["C", "2i", 0.2769, 0.2853, 0.5394], ["C", "2i", 0.3163, 0.7801, 0.4031], ["C", "2i", 0.3749, 0.6597, 0.1787], ["C", "2i", 0.433, 0.2811, 0.6104], ["C", "2i", 0.464, 0.7807, 0.4674], ["C", "2i", 0.4801, 0.3421, 0.7548], ["H", "2i", 0.0961, 0.968, 0.6868], ["H", "2i", 0.1121, 0.1505, 0.9798], ["H", "2i", 0.1384, 0.3731, 0.3022], ["H", "2i", 0.1636, 0.2398, 0.6141], ["H", "2i", 0.2361, 0.827, 0.4641], ["H", "2i", 0.2395, 0.2062, 0.4386], ["H", "2i", 0.3071, 0.4182, 0.511], ["H", "2i", 0.3389, 0.6124, 0.0667], ["H", "2i", 0.4001, 0.9859, 0.8074], ["H", "2i", 0.4021, 0.3915, 0.8163], ["H", "2i", 0.4996, 0.8294, 0.5794], ["O", "2i", 0.2529, 0.7218, 0.8276], ["N", "2i", 0.0558, 0.2119, 0.9188], ["N", "2i", 0.1199, 0.715, 0.1927], ["N", "2i", 0.1467, 0.3862, 0.9037], ["S", "2i", 0.2641, 0.0633, 0.1355]], "relaxed_in": "r²SCAN+rVV10", "starting_structure": "a measured one from the Crystallography Open Database"}, "values": {"band_gap_eV": 3.73, "gap_type": "indirect", "valence_top_at": "Γ", "conduction_bottom_at": "zone-boundary point k = (0, 0.5, −0.5)", "least_direct_gap_eV": 3.79, "least_direct_gap_at": "near k = (0.04, −0.34, 0.44)", "band_gap_with_spin_orbit_eV": 3.73}, "ground_state": {"method": "r²SCAN+rVV10", "program": "dft", "energy_above_hull_meV_per_atom": 256, "band_gap_eV": 2.98, "magnetic_order": "none"}, "notes_on_the_results": {"notes": ["Spin–orbit coupling doesn't change the gap in r²SCAN on this structure, and so is taken not to change HSE06's.", "The remaining notes are on the crystal's structure and ground state.", "Its volume ends 7% smaller than in the measured structure from which it began. The calculation leaves out thermal and zero-point expansion."]}, "run_times": {"this_property": ["HSE06 single point with band energies (58 atoms, 3×3×3 k-mesh, bands at 8 k-points): 58 s on 32 vCPUs (Intel Xeon).", "r²SCAN single point, 2 runs (58 atoms): 11 s (3×3×3 k-mesh) and 24 s (80 k-points) on 16 vCPUs (Intel Xeon).", "r²SCAN single point with band energies, 3 runs (58 atoms, 3×3×3 k-mesh): from 28 s (bands at 15 k-points) to 39 s (bands at 106 k-points) on 16 vCPUs (Intel Xeon), summing to 1.7 min.", "r²SCAN+SOC single point with band energies (58 atoms, 3×3×3 k-mesh, with a search for the band edges over many further k-points): 51 s on 16 vCPUs (Intel Xeon).", "Together these used 81 vCPU-minutes.", "Of these, the runs added for a study of the band edges with spin–orbit coupling (methods run: r²SCAN, r²SCAN+SOC) used 50 vCPU-minutes.", "A calculation may also rest on runs that weren't added for it."]}}